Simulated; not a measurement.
{"formula": "CsPaF6", "space_group": "R-3", "property": "relaxed structure and formation energy", "method": {"name": "r²SCAN", "program": "dft", "known_error": "On compounds of Pa to Cm in our tests, with or without rVV10, it missed over 50 measured formation enthalpies by 0.07 to 0.08 eV per atom and 147 volumes by 2.2% on average. Its competing phases and elements may have used any of our builds. Put on one zero, their energies agreed within 0.13 meV per atom in nine of ten, but about one magnetic run in fifty ended in another state."}, "notes": ["A learned potential took the relaxation's first steps, and DFT finished it. No distortion of lower symmetry was looked for, except any that an order of spins or orbitals brings, so the crystal may be unstable against one.", "The values with spin–orbit coupling rest on a further run, with no atom moved. All the others leave it out. With Pa to Cm we haven't tested the coupling's effect on the formation energy against measurement, and it can differ much between functionals and between programs.", "The hull is built from a list of measured and predicted phases of these elements, in the same method. Most of those were relaxed by a learned potential and then loosely by DFT, which in a few left the potential's cell as it was.", "In our tests the cohesive energies of Th to Cm missed by up to 1 eV per atom.", "The formation energy is relative to bcc Cs, tetragonal Pa and F₂ molecules.", "Few compounds of Pa have been made, so a missing competing phase is likelier than usual.", "Protactinium has no stable isotope, so this crystal is radioactive.", "Where empty 5f levels set the gap, that in r²SCAN can be far narrower than a hybrid functional's, and we haven't tested it against measurement.", "With spin–orbit coupling a gap in r²SCAN is usually too narrow, so it needn't be nearer the real one than the gap without."], "values": {"formation_energy_eV_per_atom": -3.868, "energy_above_hull_meV_per_atom": 35, "cohesive_energy_eV_per_atom": 5.41, "band_gap_eV": 4.87, "gap_is_direct": false, "least_direct_gap_eV": 4.88, "density_g_per_cm3": 5.14, "volume_Å3_per_atom": 19.31, "magnetic_order": "none", "formation_energy_with_spin_orbit_eV_per_atom": -3.884, "band_gap_with_spin_orbit_eV": 4.58, "least_direct_gap_with_spin_orbit_eV": 4.58, "dimensions_of_bonding": 3, "is_polar": false, "nearest_neighbours_Å": {"Pa–F": 2.1, "Cs–F": 3.1}, "neighbours": {"Cs": "12 F (6 at 3.10 and 6 at 3.34 Å) [CsF₁₂ cuboctahedron]", "Pa": "6 F at 2.10 Å [PaF₆ octahedron]", "F": "1 Pa at 2.10 Å and 2 Cs at 3.10 and 3.34 Å"}, "lowest_mixture_of_other_formulas": [{"formula": "Cs2PaF7", "space_group": "C2/c", "share_of_atoms": 0.625, "formation_energy_eV_per_atom": -3.771, "structure_is_from": "the Materials Project"}, {"formula": "PaF5", "space_group": "I-42d", "share_of_atoms": 0.375, "formation_energy_eV_per_atom": -4.028, "structure_is_from": "our own calculations"}], "energy_above_that_mixture_meV_per_atom": 0}, "structure": {"cell": {"a": 8.014, "c": 8.331}, "sites": [["Cs", "3a", 0, 0, 0], ["Pa", "3b", 0, 0, 0.5], ["F", "18f", 0.0439, 0.2274, 0.653]], "relaxed_in": "r²SCAN", "before_relaxation": {"source": "a guess, made by putting other elements into another crystal's structure, and relaxing or resizing it with learned potentials", "space_group": "R-3", "cell": {"a": 7.987, "c": 8.29}, "sites": [["Cs", "3a", 0, 0, 0], ["Pa", "3b", 0, 0, 0.5], ["F", "18f", 0.0446, 0.2275, 0.655]]}}, "notes_on_the_results": {"notes": ["The crystal lies 35 meV per atom above another structure of this formula, one from our own calculations in space group Cmme. That structure has a formation energy of −3.902 eV per atom and 19.8 Å³ per atom, and is listed with 16 atoms in its primitive cell. On its own mesh of k-points, that structure's gap is 4.6 eV in r²SCAN.", "The relaxed crystal is itself among the listed phases, one built by analogy with a form of CsUF₆.", "No moments survive from a start with parallel spins.", "The band gap is indirect, from the zone-boundary point k = (0.5, 0.5, 0) to the zone-boundary point k = (0, 1, 0.5). The least direct gap lies at the zone-boundary point k = (0.5, 0.5, 0). Here k is in the reciprocal axes of the conventional cell."]}, "run_times": {"relaxation_and_ground_state": ["The learned potential PET-MAD, first guess at the structure, which DFT may not use (8 atoms): 19 s on 4 vCPUs (AMD EPYC).", "r²SCAN single point, 3 runs (8 atoms): from 6 s (54 k-points) to 10 s (81 k-points, spin-polarised) on 4 vCPUs, summing to 25 s.", "r²SCAN relaxation (8 atoms, 81 k-points, 6 steps): 9 s on 4 vCPUs (AMD EPYC).", "r²SCAN single point with band energies, 2 runs (8 atoms, 81 k-points): 11 s (bands at 56 k-points) and 12 s (bands at 80 k-points) on 4 vCPUs (Intel Xeon).", "r²SCAN+SOC single point with band energies (8 atoms, 54 k-points, bands at 10 k-points): 11 s on 4 vCPUs (Intel Xeon).", "r²SCAN+SOC single point with band energies (8 atoms, 54 k-points, with a search for the band edges over many further k-points): 6 s on 16 vCPUs (AMD EPYC).", "Together these used 7.4 vCPU-minutes."]}}